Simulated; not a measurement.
{"formula": "BaCuZnSi2", "space_group": "I-4m2", "property": "electric field gradients and quadrupole couplings", "method": {"name": "r²SCAN", "program": "dft", "known_error": "In our tests on 74 crystals, 83 quadrupole couplings of various elements lay typically 10% from the measured ones, and within 25% four times in five, though small ones can be far off."}, "notes": ["The gradients are for atoms at rest. Vzz is the tensor's principal value of largest size. A coupling is the size of eQVzz/h, for the isotope's tabulated quadrupole moment Q (Stone, IAEA, INDC(NDS)-0833, 2021)."], "caution": "Some of these results are doubtful; see the notes after them.", "structure": {"cell": {"a": 4.382, "c": 10.179}, "sites": [["Ba", "2a", 0, 0, 0], ["Cu", "2c", 0, 0.5, 0.25], ["Zn", "2d", 0, 0.5, 0.75], ["Si", "4e", 0, 0, 0.3779]], "relaxed_in": "r²SCAN", "starting_structure": "a calculated one from the Alexandria database"}, "values": {"sites": {"Ba": {"Vzz_1e21_V_per_m2": 4.03, "asymmetry": 0.0, "isotope": "137Ba", "quadrupole_coupling_size_MHz": 23.0, "highest_NQR_line_MHz": 11.5}, "Cu": {"Vzz_1e21_V_per_m2": -1.08, "asymmetry": 0.0, "Vzz_axis": "along c", "isotope": "63Cu", "quadrupole_coupling_size_MHz": 5.74, "highest_NQR_line_MHz": 2.87}, "Zn": {"Vzz_1e21_V_per_m2": -2.05, "asymmetry": 0.0, "isotope": "67Zn", "quadrupole_coupling_size_MHz": 6.05, "highest_NQR_line_MHz": 1.81}, "Si": {"Vzz_1e21_V_per_m2": 1.84, "asymmetry": 0.34}}}, "ground_state": {"method": "r²SCAN", "program": "dft", "energy_above_hull_meV_per_atom": 49, "magnetic_order": "none"}, "notes_on_the_results": {"notes": ["At Cu, a coarser mesh of k-points changes the gradient by 6%.", "By Löwdin's projections, Cu's d orbitals hold 9.72 electrons, and dxy + dx²−y² − (dxz + dyz)/2 − dz² is +0.02, with z along the axis of Vzz. These counts move charge from anions to cations, so they compare only between sites with like neighbours, and to about 0.03 electron. A positive imbalance makes Vzz more positive, but uneven p orbitals, which aren't counted, often outweigh it.", "At Ba, Zn and Si, a coarser mesh of k-points may change the gradient by up to a quarter, or by 0.04 × 10²¹ V/m² where it is small."]}, "run_times": {"this_property": ["r²SCAN single point with electric field gradients, 2 runs (5 atoms): 21 s (2,025 k-points) and 42 s (4,000 k-points) on 4 vCPUs (AMD EPYC).", "r²SCAN single point (5 atoms, 864 k-points): 15 s on 4 vCPUs (AMD EPYC).", "Together these used 5.2 vCPU-minutes."]}}